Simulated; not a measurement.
{"formula": "Mg2IrSi2", "space_group": "P4/mbm", "property": "Bader charges", "method": {"name": "r²SCAN, with Bader's analysis of the density", "program": "our DFT code", "known_error": "In our tests on over 100 crystals, our DFT code's and VASP's mean charges of an element differed by 0.01 e in the median, and by about 0.3 e at most, in perchlorates, where our DFT code's match a calculation with all the electrons."}, "notes": ["A Bader charge is not an oxidation state: in a salt it's usually smaller, and in an alloy it also counts how the atoms share the space.", "Our own script averages the atoms' charges, and gives any maximum of the density on a bond between two like atoms of a non-metal or metalloid to those atoms.", "Electrons between the atoms, as in an electride, count as an atom's unless the density has a maximum there.", "The values leave out spin–orbit coupling."], "values": {"mean_charges_e": {"Mg": 1.63, "Ir": -1.98, "Si": -0.64}, "mean_basin_volumes_Å3": {"Mg": 5.8, "Ir": 28.4, "Si": 20.2}}, "structure": {"cell": {"a": 6.217, "c": 4.158}, "sites": [["Mg", "4g", 0.1778, 0.6778, 0], ["Ir", "2b", 0, 0, 0.5], ["Si", "4h", 0.3667, 0.8667, 0.5]], "relaxed_in": "r²SCAN", "starting_structure": "a calculated one from the Open Quantum Materials Database"}, "ground_state": {"method": "r²SCAN", "program": "our DFT code", "energy_above_hull_meV_per_atom": 9, "magnetic_order": "none"}, "run_times": {"this_property": ["Our DFT code, r²SCAN single point with Bader charges (10 atoms, 512 k-points): 18 s on 4 vCPUs (AMD EPYC)."]}}